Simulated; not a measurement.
{"formula": "Zr9S2", "space_group": "I4_1/amd", "property": "lattice thermal conductivity", "of": {"temperature_K": 600}, "method": {"name": "the phonons' Boltzmann equation with three-phonon, four-phonon and isotope scattering but none by electrons, and wave-like tunnelling between branches, on forces from r²SCAN", "program": "The DFT code, phono3py 4.13 and FourPhonon 1.3, with our own scripts for the force constants", "known_error": "In our test on six metals, against the lattice's part in published calculations that have the electrons' scattering, three came within 15% and three were about 2 to 4 times too high, and four carbides and nitrides that we checked for their high values were 4 to 9 times too high."}, "notes": ["The conductivity is a mean over directions, for the perfect lattice as it is at 0 K, whether or not that survives to this temperature.", "The force constants were fitted to the forces in 32 randomly displaced supercells, without the long-range forces of Born charges, which need a gap.", "In r²SCAN the crystal has no gap, or one of under 0.1 eV. Heat that electrons carry, which is most of a good metal's, is left out, and so is their scattering of phonons. In our test, InAs, InSb and black phosphorus, whose calculated gaps are under 0.1 eV, came within 13% of their measured conductivities. Cu, TiC and θ-TaN came within 15% of the lattice's part in published calculations that have that scattering, but W was 4 times as high. Al was about 2 to 3.5 times as high as published even without it. TiN, HfN, TaC and NbC, which were checked for their high values, were 4 to 9 times as high as published lattice parts.", "The strongest bonds set the cubic forces' share, which says little of a loosely held atom.", "The carriers' medians are weighted by the heat that each mode carries, and that of the free path needn't be the product of the other two. These medians follow whichever modes still carry the heat, so more scattering can raise them.", "Branches are counted from the lowest at each wavevector.", "The phonons' mesh has 150 wavevectors, and a listed mode's share of the heat is that of all its equivalent wavevectors together. The modes nearest Γ also stand for the longer waves that the mesh misses, so their shares, and those of the lowest frequencies, depend on the mesh.", "Tunnelling between branches is in the conductivity, and is left out of the shares of the heat and of the medians.", "The grains' walls are taken to scatter every phonon. The values by axis within one grain have the bulk crystal's tunnelling.", "An element's sites are numbered in the order in which the structure lists them.", "The heat capacity and the diffusivity too are the vibrations' alone.", "The supercells' electrons are smeared by 0.2 eV, which weakens any anomaly that comes from the Fermi surface.", "Wavevectors q are in the reciprocal axes of the conventional cell."], "caution": "Some of these results are doubtful; see the notes after them.", "structure": {"origin_choice": 2, "cell": {"a": 9.814, "c": 19.215}, "sites": [["Zr", "8e", 0, 0.25, 0.0089], ["Zr", "16f", 0.1785, 0, 0], ["Zr", "16h", 0, 0.03, 0.8572], ["Zr", "16h", 0, 0.0782, 0.5702], ["Zr", "16h", 0, 0.1039, 0.3009], ["S", "16g", 0.2721, 0.5221, 0.875]], "relaxed_in": "r²SCAN", "starting_structure": "a measured one from the Crystallography Open Database"}, "values": {"conductivity_W_per_m_K": 2.3, "conductivity_by_axis_W_per_m_K": {"a": 2.4, "b": 2.4, "c": 2.1}, "isotopically_pure_conductivity_W_per_m_K": 2.4, "conductivity_in_100_nm_grains_W_per_m_K": 1.7, "conductivity_by_axis_within_one_100_nm_grain_W_per_m_K": {"a": 1.9, "b": 1.9, "c": 1.5}, "frequency_below_which_heat_is_carried_in_100_nm_grains_cm-1": {"50%": 53, "90%": 131}, "percent_of_heat_by_the_lowest_three_branches_in_100_nm_grains": 59, "lattice_thermal_diffusivity_mm2_per_s": 1.2, "isochoric_heat_capacity_MJ_per_m3_K": 1.94, "heat_carriers": {"median_free_path_nm": 29, "median_speed_km_per_s": 2.8, "median_lifetime_ps": 9.6, "percent_of_heat_capacity_that_carries_half_the_heat": 0.51}, "frequency_below_which_heat_is_carried_cm-1": {"50%": 47, "90%": 115}, "percent_of_heat_by_frequency_cm-1": {"0 to 20": 8, "20 to 40": 29, "40 to 60": 32, "60 to 80": 13, "80 to 100": 5, "100 to 120": 4, "120 to 140": 4, "140 to 160": 2, "over 160": 3}, "percent_of_heat_by_branch": {"1": 20, "2": 23, "3": 27, "4": 4, "5": 1, "6": 3, "7 to 132": 23}, "modes_that_carry_the_most_heat": [{"branch": 3, "at": "q = (1/5, 0, 1/3)", "equivalent_wavevectors": 8, "frequency_cm-1": 47, "speed_km_per_s": 5.0, "lifetime_ps": 15, "percent_of_heat": 7.2}, {"branch": 3, "at": "q = (1/5, 0, 0)", "equivalent_wavevectors": 4, "frequency_cm-1": 35, "speed_km_per_s": 5.0, "lifetime_ps": 22, "percent_of_heat": 6.9}, {"branch": 3, "at": "q = (1/5, 1/5, 0)", "equivalent_wavevectors": 4, "frequency_cm-1": 50, "speed_km_per_s": 5.0, "lifetime_ps": 14, "percent_of_heat": 3.7}, {"branch": 1, "at": "q = (1/5, 0, 0)", "equivalent_wavevectors": 4, "frequency_cm-1": 20, "speed_km_per_s": 2.9, "lifetime_ps": 35, "percent_of_heat": 3.6}, {"branch": 3, "at": "q = (0, 0, 1/3)", "equivalent_wavevectors": 2, "frequency_cm-1": 31, "speed_km_per_s": 5.2, "lifetime_ps": 27, "percent_of_heat": 3.6}, {"branch": 2, "at": "q = (1/5, 0, 1/3)", "equivalent_wavevectors": 8, "frequency_cm-1": 26, "speed_km_per_s": 2.9, "lifetime_ps": 21, "percent_of_heat": 3.5}, {"branch": 2, "at": "q = (1/5, 0, 0)", "equivalent_wavevectors": 4, "frequency_cm-1": 20, "speed_km_per_s": 3.0, "lifetime_ps": 30, "percent_of_heat": 3.2}, {"branch": 3, "at": "q = (1/5, 1/5, 1/3)", "equivalent_wavevectors": 8, "frequency_cm-1": 58, "speed_km_per_s": 4.3, "lifetime_ps": 9.6, "percent_of_heat": 3.2}], "heat_capacity_weighted_anharmonic_linewidth_percent_of_frequency": 1.8, "cubic_forces_at_classical_thermal_displacements_percent_of_harmonic": 21, "four_phonon_percent_of_heat_carrying_phonons_scattering": 5, "tunnelling_percent_of_conductivity": 17}, "ground_state": {"method": "r²SCAN", "program": "dft", "energy_above_hull_meV_per_atom": 0, "magnetic_order": "none"}, "notes_on_the_results": {"notes": ["Its phonons live so long that scattering by electrons, which is left out, may well dominate. So the conductivity may be several times too high, and fall too fast with temperature.", "The conductivity would be 5% higher without four-phonon scattering, and unchanged in the relaxation-time approximation.", "Our own correction for the longest sound waves, which phono3py's mesh samples poorly, gives 14% of the conductivity.", "Tunnelling isn't calculated again for the mean values without four-phonon scattering, with one isotope of each element and in grains, but is held at 0.41 W/(m K).", "By the fitted force constants, the lowest optical mode at Γ is 61 cm⁻¹, with 99% of its kinetic energy on Zr (32% on Zr1 and 31% on Zr3); and the lowest mode of the waves that double the cell, at the zone-boundary point q = (0, 0, 1), is 50 cm⁻¹, moving the atoms mostly perpendicular to c, with 93% of its kinetic energy on Zr (25% on Zr3 and 20% on Zr2).", "A separate calculation of its harmonic spectrum, by frozen waves, found no imaginary mode at its own wavevectors."]}, "run_times": {"this_property": ["Drawing of randomly displaced supercells: 3 s on 4 vCPUs (Intel Xeon).", "r²SCAN single point, 36 runs: from 76 s (132 atoms, 2×2×2 k-mesh) to 10 min (220 atoms, 12 k-points) on 16 vCPUs (AMD EPYC), summing to 3.0 h.", "phono3py and FourPhonon, phonon Boltzmann transport with three-phonon scattering and randomly sampled four-phonon processes, after a fit of force constants to given forces (44 atoms, 150 three-phonon q-points): 11 min on 16 vCPUs (AMD EPYC).", "Together these used 51 vCPU-hours."]}}